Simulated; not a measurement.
{"formula": "Ge4Se3S", "space_group": "P-1", "property": "a dopant's or impurity's charge states, levels and formation energy", "of": {"defect": "interstitial Na"}, "series": ["Guests between the atoms in Ge4Se3S (P-1)", "Na between the atoms in different crystals"], "results": {"r²SCAN+rVV10": {"method": {"name": "r²SCAN+rVV10 supercell at one k-point, searched from several starting structures in PBEsol, corrected for its size, and set against HSE06's band edges, with the energies of the states that are stable or nearly so from a larger supercell of 144 atoms at four k-points", "program": "VASP 6.6.1 for the supercells and the alignment of the band edges, and our DFT code for the host's permittivities, gap in HSE06 and competing phases, with our own scripts for the search, the relaxations and the size correction", "known_error": "As it's run here, against 10 measured levels of interstitials (all in Si or Ge), this method was 0.08 eV off on average, or 7% of the gap (18% at worst), where guessing mid-gap is 27% off. Any that it didn't find in the gap (2) count as at its edge. That passed our mark. The tests of the method as it's run here weren't blind: the calculation, and our rules for which values count, were refined after results on those cases had been seen, though nothing was fitted to them. Formation energies were checked only for 8 interstitial 3d metals in Si, and were 0.43 eV (16%) from measured ones on average, and mostly too low.", "formation_energies": "They are VASP's, all raised by 0.04 eV, which is our DFT code's difference from it on single points at a charge of +1, each with its own elements. That is because VASP's PAW files here are lighter."}, "values": {"host_band_gap_in_HSE06_eV": 1.46, "stable_charges": [1], "further_charges_may_be_stable": true, "transition_levels": [], "formation_energy_with_fermi_level_at_valence_band_top_eV": {"+1": 1.59}, "formation_energy_with_fermi_level_in_mid_gap_eV": 2.32, "growth_for_these_energies": {"favours_the_defect": "most", "chemical_potentials_from_elements_at_0_K_eV": {"Na": -2.17}, "in_equilibrium_with": ["the phases into which the crystal would decompose, in its place", "elemental Ge", "solid GeS₂ from the Materials Project", "solid Na₂Ge₂S₅ (structure by analogy)"]}}, "bader_charges": {"method": "Bader's partition of r²SCAN+rVV10's density in our DFT code, on VASP's structures and spins, in units of e. They are usually much smaller than formal charges.", "by_the_cell's_charge": {"+1": {"guest": 0.82, "nearest_neighbours": [{"element": "Ge", "count": 2, "mean_charge": 0.68, "in_the_perfect_crystal": 0.74}, {"element": "Se", "count": 3, "mean_charge": -0.76, "in_the_perfect_crystal": -0.68}, {"element": "S", "count": 1, "mean_charge": -0.93, "in_the_perfect_crystal": -0.86}]}, "−1": {"guest": 0.82, "nearest_neighbours": [{"element": "Ge", "count": 3, "mean_charge": 0.57, "in_the_perfect_crystal": 0.74}, {"element": "Se", "count": 3, "mean_charge": -0.77, "in_the_perfect_crystal": -0.68}, {"element": "S", "count": 1, "mean_charge": -0.96, "in_the_perfect_crystal": -0.86}]}}}, "second_code": {"method": "Our DFT code repeated the stable states in r²SCAN+rVV10 as single points on VASP's structures and spins, with its own PAW files and its own energies of the elements. It then searched each for a lower electronic state, with the spin free and the atoms held. The structures, the band edges, any change in a larger supercell and any hydrogen-like estimate are taken from the first calculation, so those aren't checked.", "formation_energy_from_the_elements_in_mid_gap": {"VASP_eV": 0.1, "dft_eV": 0.14}, "search_by_charge": {"+1": "It found no state more than 0.05 eV lower.", "−1": "It found no state more than 0.05 eV lower."}}}, "HSE06": {"method": {"name": "HSE06 supercell at one k-point, with the atoms relaxed from where r²SCAN+rVV10 left them after a search in PBEsol, and corrected for its size, with r²SCAN+rVV10's changes of energy in a larger supercell of 144 atoms at four k-points", "program": "Our DFT code, after the semilocal runs in VASP 6.6.1, with our own scripts for the search, the relaxations and the size correction", "known_error": "As it's run here, against 9 measured levels of interstitials (all in Si or Ge), this method was 0.13 eV off on average, or 12% of the gap (28% at worst), where guessing mid-gap is 26% off. Any that it didn't find in the gap (2) count as at its edge. That missed our pass mark, since it lacked over a fifth of the levels. It gave no value for 1 more. The tests of the method as it's run here weren't blind: the calculation, and our rules for which values count, were refined after results on those cases had been seen, though nothing was fitted to them."}, "values": {"host_band_gap_eV": 1.47, "stable_charges": [1], "further_charges_may_be_stable": true, "transition_levels": []}}, "DD-RSH-CAM": {"method": {"name": "DD-RSH-CAM supercell at one k-point, with the atoms relaxed from where r²SCAN+rVV10 left them after a search in PBEsol, and corrected for its size, with r²SCAN+rVV10's changes of energy in a larger supercell of 144 atoms at four k-points", "program": "Our DFT code, after the semilocal runs in VASP 6.6.1, with our own scripts for the search, the relaxations and the size correction", "known_error": "As it's run here, against 9 measured levels of interstitials (all in Si or Ge), this method was 0.23 eV off on average, or 20% of the gap (54% at worst), and mostly too high, where guessing mid-gap is 26% off. Any that it didn't find in the gap (2) count as at its edge. That missed our pass mark, since it lacked over a fifth of the levels. It gave no value for 1 more. The tests of the method as it's run here weren't blind: the calculation, and our rules for which values count, were refined after results on those cases had been seen, though nothing was fitted to them."}, "values": {"host_band_gap_eV": 1.41, "stable_charges": [1], "further_charges_may_be_stable": true, "transition_levels": []}}}, "formation_energy_from_the_elements_in_mid_gap": {"about": "The guest comes from its element at 0 K, and any atom that it replaces returns to its own, so no compound limits their chemical potentials. The Fermi level is in the middle of HSE06's gap, and each method has its own lowest charge there. The elements have r²SCAN's structures and magnetic orders in each method, but for weak moments and moves worth under 0.05 eV, and any change that r²SCAN found in a larger supercell is added in each. Unless it's noted otherwise, the r²SCAN and rev-vdW-DF2 values are VASP's, shifted by our DFT code's difference from it on single points in r²SCAN. The HSE06 value comes from the same code and supercells as its levels, with no dispersion forces. The rev-vdW-DF2 value comes from single points in VASP on r²SCAN's structures and spins, at each charge within 0.5 eV of the lowest in r²SCAN. HSE06's and rev-vdW-DF2's formation energies haven't been checked against measurements.", "r²SCAN+rVV10": {"program": "VASP, shifted towards our DFT code", "charge": 1, "energy_eV": 0.14}, "HSE06": {"program": "our DFT code", "charge": 1, "energy_eV": 0.28, "by_charge_with_fermi_level_at_valence_band_top_eV": {"+1": -0.45}}, "rev-vdW-DF2": {"program": "VASP, shifted towards our DFT code", "charge": 1, "energy_eV": 0.29}, "agreement": {"on_the_sign": "they agree", "spread_eV": 0.15, "spread_as_percent_of_the_mean_size": 63}}, "explaining_quantities": {"about": "These are for the first supercell, and the charges that came out stable, except those whose energy is only an estimate. Each functional relaxes from the last one's structure, and stops once it's predicted to gain under 8 meV more (16 in r²SCAN, after its first step), so distances may be a few hundredths of an Å off its own minimum, or still the last one's. One k-point can split bonds that should be equal, by as much as 6% for a soft centre in a narrow gap, and so a splitting of that size doesn't show a real distortion. A guest's move off its site may be false too. Orbitals are Kohn–Sham ones at the supercell's one k-point, which misses the band edges, and count from that functional's own valence-band top with no correction for the cell's charge, so they aren't transition levels. The nearest atoms needn't all be bonded.", "host_band_edges_on_r²SCAN+rVV10's_structure_with_the_mean_potentials_aligned": {"r²SCAN+rVV10": {"valence_band_top_eV": 0.0, "conduction_band_bottom_eV": 1.1}, "HSE06": {"valence_band_top_eV": -0.16, "conduction_band_bottom_eV": 1.3}}, "host_static_permittivity_in_r²SCAN_principal_values": [17.0, 17.6, 21.9], "r²SCAN+rVV10": {"moments_and_shares": "within VASP's atomic spheres", "by_charge": {"+1": {"nearest_atoms_Å": {"S": [2.5], "Se": [2.79, 2.85, 2.86], "Ge": [2.81, 2.83, 3.11, 3.12]}, "largest_move_of_a_host_atom_Å": 1.07, "the_cell's_moment_μB": 0, "highest_filled_orbital": {"eV": -0.08, "percent_on_the_guest": 0}, "lowest_empty_orbital": {"eV": 1.2, "percent_on_the_guest": 0}}, "-1": {"is_settled": false, "nearest_atoms_Å": {"Se": [2.68, 2.69], "Ge": [2.74, 2.92, 3.15]}, "largest_move_of_a_host_atom_Å": 1.75, "the_cell's_moment_μB": 0, "highest_filled_orbital": {"eV": -0.04, "percent_on_the_guest": 0}, "lowest_empty_orbital": {"eV": 1.18, "percent_on_the_guest": 0}}}}, "HSE06": {"moments_and_shares": "Hirshfeld's and Voronoi's, in our DFT code", "by_charge": {"+1": {"nearest_atoms_Å": {"S": [2.51], "Se": [2.81, 2.87, 2.87], "Ge": [2.81, 2.83, 3.11, 3.14]}, "largest_move_of_a_host_atom_Å": 1.06, "the_cell's_moment_μB": 0, "highest_filled_orbital": {"eV": -0.07, "percent_on_the_guest": 0}, "lowest_empty_orbital": {"eV": 1.57, "percent_on_the_guest": 1}}, "-1": {"is_settled": false, "nearest_atoms_Å": {"Se": [2.7, 2.7], "Ge": [2.75, 2.94, 3.17]}, "largest_move_of_a_host_atom_Å": 1.75, "the_cell's_moment_μB": 0, "highest_filled_orbital": {"eV": -0.05, "percent_on_the_guest": 1}, "lowest_empty_orbital": {"eV": 1.56, "percent_on_the_guest": 0}}}}, "DD-RSH-CAM": {"moments_and_shares": "Hirshfeld's and Voronoi's, in our DFT code", "by_charge": {"+1": {"nearest_atoms_Å": {"S": [2.51], "Se": [2.8, 2.86, 2.87], "Ge": [2.81, 2.83, 3.12]}, "largest_move_of_a_host_atom_Å": 1.06, "the_cell's_moment_μB": 0, "highest_filled_orbital": {"eV": -0.06, "percent_on_the_guest": 0}, "lowest_empty_orbital": {"eV": 1.53, "percent_on_the_guest": 1}}, "-1": {"is_settled": false, "nearest_atoms_Å": {"Se": [2.69, 2.7], "Ge": [2.75, 2.94, 3.17]}, "largest_move_of_a_host_atom_Å": 1.74, "the_cell's_moment_μB": 0, "highest_filled_orbital": {"eV": -0.03, "percent_on_the_guest": 1}, "lowest_empty_orbital": {"eV": 1.53, "percent_on_the_guest": 0}}}}}, "structure": {"host": {"relaxed_in": "r²SCAN+rVV10", "relaxed_by": "our DFT code", "cell": {"a": 5.879, "b": 5.879, "c": 11.485, "alpha": 101.76, "beta": 102.22, "gamma": 100.71}, "sites": [["Ge", "2i", 0.1277, 0.246, 0.1248], ["Ge", "2i", 0.2418, 0.616, 0.6208], ["Ge", "2i", 0.2437, 0.8702, 0.3798], ["Ge", "2i", 0.3627, 0.2547, 0.8678], ["Se", "2i", 0.2075, 0.697, 0.1512], ["Se", "2i", 0.2975, 0.8064, 0.8498], ["Se", "2i", 0.3033, 0.2989, 0.3545], ["S", "2i", 0.1889, 0.2112, 0.6502]], "starting_structure": "an ordered model of a disordered alloy, made by putting other elements into a structure from the Materials Project or the Crystallography Open Database and relaxing it with the learned potential PET-OMat"}, "defect_in_r²SCAN+rVV10": {"supercell_vectors_Å": [[-11.759, 0.017, -0.021], [3.539, -2.952, -10.849], [-3.71, -11.548, 0.007]], "the_16_nearest_atoms_from_the_guest_by_charge_Å": {"+1": [["S", 1.93, -1.57, -0.27], ["Se", -2.1, 1.82, 0.26], ["Ge", -2.43, -0.68, 1.24], ["Ge", 0.37, 2.57, 1.13], ["Se", 1.04, 1.51, -2.18], ["Se", -1.28, -1.28, -2.22], ["Ge", 0.31, -0.15, 3.09], ["Ge", 1.15, -0.92, -2.75], ["Ge", -2.32, 1.94, -2.3], ["Se", -0.74, -4.1, 0.03], ["Se", 3.95, 1.53, 0.05], ["Se", 0.34, -2.66, 3.29], ["Ge", 1.82, -3.87, 0.27], ["Ge", 4.17, -1.02, 0.29], ["S", 2.67, 0.24, 3.37], ["S", -4.44, -1.29, 0.17]], "-1, not settled": [["S", -2.47, 0.91, 0.11], ["Se", 0.91, 0.73, -2.42], ["Se", 1.48, -2.24, -0.12], ["Ge", 0.67, 1.93, 1.83], ["Ge", -2.45, -1.37, 0.81], ["Ge", 0.12, -1.1, 2.95], ["Se", -1.54, -2.06, -2.11], ["Ge", 0.89, -1.78, -2.68], ["Ge", -2.53, 1.03, -2.25], ["S", 3.76, 0.72, -0.07], ["Se", 0.36, 3.87, 0.16], ["Se", 2.51, -0.59, 3.22], ["Ge", 3.92, -1.69, 0.3], ["Ge", 3.36, 1.05, -2.43], ["S", -1.07, 2.56, 3.28], ["Ge", -0.12, 3.95, -2.4]]}}}, "notes": {"on all the methods": ["Charges from +1 to −1 were calculated, in a supercell of 64 atoms whose images lie 11.8 Å apart. There, at one mean-value k-point, away from Γ, VASP relaxed 90 defect structures with PBEsol, and then, with r²SCAN+rVV10, the best at each charge that the defect held. A relaxation stops, often at its first step in the second functional, once it is predicted to gain under 4 meV more in the first or 8 meV in the second (16 after its first step), and that gain is counted. One that runs out of steps may have up to 50 meV left. The size correction (after Kumagai and Oba) uses a static permittivity of 17 to 22 by axis. Of the structures in PBEsol, 48 began from random places, at charges of +1 and −1, and 23 of these came to no usable end. An earlier best structure at each such charge was also relaxed further in PBEsol, towards a tolerance of 0.2 meV. Where PBEsol left other forms near the best there, the lowest few were relaxed in r²SCAN+rVV10 too. Last, three in PBEsol began from the best structure of a nearby charge. That stage found no clearly lower state that is counted. Since the first supercell's size can decide between close structures, four more of them, at charges of +1 and −1, were relaxed in r²SCAN+rVV10 in a larger one too. No clearly lower state came of that.", "At a charge of −1 the defect has more electrons than its kind usually holds. The extra electrons may be trapped on the host's atoms beside it, and no run shows whether they would be lower if trapped far away.", "Only its likeliest places and some random ones were calculated, so a lower one may have been missed.", "A guest that takes a host atom's site, and leaves that atom between the others, can count as this defect too, but the search often misses such forms. The values aren't compared with those of the two as separate defects, which may cost less.", "Only the nearest neighbours are listed, so longer bonds may be left out.", "Every value leaves out spin–orbit coupling, which in r²SCAN+rVV10 hardly changes the host's gap.", "The host was relaxed with its symmetry kept. On a coarser k-mesh that both codes took, VASP's gap with the supercell's PAW files differs from our DFT code's in HSE06 by −0.006 eV (−0.4%), and in DD-RSH-CAM by +0.026 eV (+1.8%).", "DD-RSH-CAM's share of exact exchange comes from the electronic permittivity in r²SCAN, and wasn't made self-consistent. Fitted to the screening in the random-phase approximation on r²SCAN's bands, its inverse range is 1.24 Å⁻¹.", "The search can still miss a lower structure. In 91 settled defects of a random sample, twelve further random starting structures at each charge that they held lowered the least energy at some Fermi level by over 0.1 eV in 11, in r²SCAN's first supercell. The median of those falls was 0.4 eV (17% of the gap), and the largest 1.9 eV. Counting unstable charges too, 27 of 424 states fell by over 0.1 eV. This record's search had one more round than was tested there, and how often that still misses a structure wasn't measured.", "To scale any error here, 0.1 eV is 6.9% of this crystal's gap in HSE06. The tests and other runs of ours that the methods' notes cite mostly used earlier builds of the programs."], "on r²SCAN+rVV10": ["Aligned by the mean electrostatic potential, HSE06's valence-band top lies 0.16 eV below r²SCAN+rVV10's, and its conduction-band bottom 0.19 eV above r²SCAN+rVV10's, whose gap is 1.10 eV with the supercell's settings. Unless it is said below, a deep level stays put while those edges move, so its depth changes by that edge's shift.", "With r²SCAN+rVV10, VASP also relaxed the states that are stable or nearly so in a larger supercell, of 144 atoms whose images lie 15.6 Å apart, and corrected them likewise. That changed their energies by +0.11 eV at +1, −0.06 eV at 0 and +0.18 eV at −1. In that cell they and the perfect crystal were last relaxed with four k-points in place of one, which by itself changed their energies by up to 0.05 eV, except that a state with a trapped or a widely spread carrier kept one, and takes that change from a state without it. The results include those changes, while the structures are the first cell's. Any other charge takes the change of the nearest one that was repeated. Counting from the valence-band top, the first cell alone gave (+1/−1) at 0.98 eV. Not all of that is settled. A still larger cell might move the formation energy by up to as much again, either way.", "At a charge of +1, it has 1 S at 2.50 Å, 3 Se at 2.79 to 2.86 Å and 2 Ge at 2.82 Å, and 2 Ge atoms have moved 1.0 to 1.1 Å away from it.", "These energies put the crystal 31 meV per atom above its competing phases of other formulas, so it is taken as level with them, which narrows the chemical potentials' range or fixes them. From its element at 0 K, whatever else that would form, it costs 2.17 eV less.", "A charge more negative than 0 would be unusual for this defect, and isn't counted. Whether a charge more negative than +1 is stable isn't known, since that turns on an energy that this method can't give.", "These numbers aren't settled, and are only for information. With the Fermi level at the valence-band top, the formation energy came out at 3.62 eV at a charge of −1. Counted from the valence-band top, the runs put the level (+1/−1) at 1.02 eV.", "The chemical potentials rest on energies at 0 K in r²SCAN+rVV10, by our DFT code, of the elements, the host and any competing phases, each relaxed within its symmetry and searched for lower magnetic states in small cells. Those phases were picked from lists of known and predicted crystals by earlier calculations and learned potentials' estimates, so one may have been missed. Unmeasured cells that seem to be only the host with a little of the guest weren't counted."], "on HSE06": ["Our DFT code then relaxed the perfect cell and three of the defect's structures in HSE06, on the same lattice but without dispersion forces. The perfect cell's atoms moved by up to 0.02 Å, which gained 0.02 eV, and the defect's structures were given the same moves beforehand. The valence-band top and the gap of 1.47 eV are HSE06's by our DFT code for the crystal's own cell, whose atoms were relaxed likewise, but on a k-mesh and with its symmetry kept. That widened the gap by 0.01 eV.", "The study in r²SCAN has these doubts. A charge more negative than 0 would be unusual for this defect, and isn't counted. Whether a charge more negative than +1 is stable isn't known, since that turns on an energy that this method can't give. The hybrid started only from its structures, so a level beside a charge of −1 isn't settled here either.", "At each structure's end our DFT code searched for a lower electronic state, with the net spin free. The atoms were held in that search, so it can miss a state that is lower only once they have moved. For the states that count it found none more than 0.03 eV lower.", "With r²SCAN+rVV10, VASP also relaxed the states that are stable or nearly so in a larger supercell, of 144 atoms whose images lie 15.6 Å apart, and corrected them likewise. That changed their energies by +0.11 eV at +1, −0.06 eV at 0 and +0.18 eV at −1. In that cell they and the perfect crystal were last relaxed with four k-points in place of one, which by itself changed their energies by up to 0.05 eV, except that a state with a trapped or a widely spread carrier kept one, and takes that change from a state without it. HSE06 wasn't run in that cell, and its energies at those charges are given the same changes. Any other charge takes the change of the nearest one that was repeated.", "As the Fermi level rises through the gap, the defect's charge seems to go from +1 to −1. (+1/−1) isn't settled, and came out 1.04 eV above the valence-band top and 0.42 eV below the conduction-band bottom. It takes more than one electron at once (negative U), and there the charge 0 lies 0.41 eV higher by a hydrogen-like estimate.", "Counting from the valence-band top, the study from r²SCAN+rVV10's energies, in HSE06's gap of 1.46 eV on r²SCAN's structure, has (+1/−1) at 1.02 eV. Not all of that study's levels are settled.", "At a charge of +1, it has 1 S at 2.51 Å, 2 Ge at 2.82 Å and 3 Se at 2.81 to 2.87 Å, and 2 Ge atoms have moved 0.9 to 1.1 Å away from it.", "The defect's own relaxation in HSE06 gained 0.02 eV at +1, 0.02 eV at 0 and 0.03 eV at −1."], "on DD-RSH-CAM": ["Our DFT code then relaxed the perfect cell and three of the defect's structures in DD-RSH-CAM, on the same lattice but without dispersion forces. The perfect cell's atoms moved by up to 0.02 Å, which gained 0.01 eV, and the defect's structures were given the same moves beforehand. The valence-band top and the gap of 1.41 eV are DD-RSH-CAM's by our DFT code for the crystal's own cell, whose atoms were relaxed likewise, but on a k-mesh and with its symmetry kept. That hardly changed the gap. DD-RSH-CAM's share of exact exchange falls from 100% at short range to 8% at long range, which is the inverse of the crystal's electronic permittivity, and is half way between at 0.4 Å.", "The study in r²SCAN has these doubts. A charge more negative than 0 would be unusual for this defect, and isn't counted. Whether a charge more negative than +1 is stable isn't known, since that turns on an energy that this method can't give. The hybrid started only from its structures, so a level beside a charge of −1 isn't settled here either.", "At each structure's end our DFT code searched for a lower electronic state, with the net spin free. The atoms were held in that search, so it can miss a state that is lower only once they have moved. For the states that count it found none more than 0.03 eV lower.", "With r²SCAN+rVV10, VASP also relaxed the states that are stable or nearly so in a larger supercell, of 144 atoms whose images lie 15.6 Å apart, and corrected them likewise. That changed their energies by +0.11 eV at +1, −0.06 eV at 0 and +0.18 eV at −1. In that cell they and the perfect crystal were last relaxed with four k-points in place of one, which by itself changed their energies by up to 0.05 eV, except that a state with a trapped or a widely spread carrier kept one, and takes that change from a state without it. DD-RSH-CAM wasn't run in that cell, and its energies at those charges are given the same changes. Any other charge takes the change of the nearest one that was repeated.", "As the Fermi level rises through the gap, the defect's charge seems to go from +1 to −1. (+1/−1) isn't settled, and came out 1.05 eV above the valence-band top and 0.36 eV below the conduction-band bottom. It takes more than one electron at once (negative U), and there the charge 0 lies 0.35 eV higher by a hydrogen-like estimate.", "Counting from the valence-band top, the study from r²SCAN+rVV10's energies, in HSE06's gap of 1.5 eV, has (+1/−1) at 1.02 eV. That puts (+1/−1) 0.44 eV below HSE06's conduction-band bottom. Not all of that study's levels are settled.", "At a charge of +1, it has 1 S at 2.51 Å, 3 Se at 2.80 to 2.87 Å and 2 Ge at 2.82 Å, and 2 Ge atoms have moved 0.9 to 1.1 Å away from it.", "The defect's own relaxation in DD-RSH-CAM gained 0.02 eV at +1, 0.02 eV at 0 and 0.02 eV at −1."]}, "run_times": ["HSE06 single point, with a search for lower states, in our DFT code (64 atoms): 388 s on 8 vCPUs (Intel Xeon).", "HSE06 relaxation, with a search for lower states, in our DFT code, 4 runs (64 to 65 atoms): 283 to 875 s each on 8 vCPUs (AMD EPYC, Intel Xeon).", "HSE06 band edges of the host in our DFT code (16 atoms): 18 s on 16 vCPUs (AMD EPYC).", "HSE06 relaxation of the host's own cell in our DFT code (16 atoms): 236 s on 8 vCPUs (Intel Xeon).", "HSE06 band edges of the host in our DFT code (16 atoms): 35 s on 8 vCPUs (AMD EPYC).", "DD-RSH-CAM single point, with a search for lower states, in our DFT code (64 atoms): 600 s on 8 vCPUs (Intel Xeon).", "DD-RSH-CAM relaxation, with a search for lower states, in our DFT code, 4 runs (64 to 65 atoms): 481 to 903 s each on 8 vCPUs (AMD EPYC, Intel Xeon).", "DD-RSH-CAM band edges of the host in our DFT code (16 atoms): 32 s on 16 vCPUs (AMD EPYC).", "DD-RSH-CAM relaxation of the host's own cell in our DFT code (16 atoms): 495 s on 8 vCPUs (Intel Xeon).", "DD-RSH-CAM band edges of the host in our DFT code (16 atoms): 177 s on 8 vCPUs (Intel Xeon).", "HSE06 single point of a reference in our DFT code (1 atoms): 14 s on 8 vCPUs (AMD EPYC).", "r²SCAN+rVV10 single point, with a search for lower states, in our DFT code, 3 runs (64 to 65 atoms): 118 to 176 s each on 8 vCPUs (Intel Xeon).", "r²SCAN+rVV10 single point of a reference in our DFT code (1 atoms): 5 s on 8 vCPUs (Intel Xeon)."]}